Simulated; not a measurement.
{"formula": "KLiPu2Cl8", "space_group": "P2/m", "property": "magnetic ground state among collinear orders", "method": {"name": "r²SCAN+U (U = 1 eV on Pu)", "program": "dft", "known_error": "Our tests don't give its error for the magnetic order of a compound of Np or Pu, and it can choose the wrong order, or give one to a crystal that really has none."}, "notes": ["The moments are spins alone, and a site's is that within a sphere whose radius is about 0.4 of its atom's shortest bond.", "The values with spin–orbit coupling rest on a further run, with no atom moved and the spins started along c. All the others leave it out. A small change in an actinide's spin doesn't show that the coupling matters little.", "The moments on plutonium are the spins alone, without the orbital moment, which opposes the spin and is usually as large or larger. The real moments on plutonium, and their order, may be quite different, or they may vanish. With five 5f electrons plutonium's real moment is about 1 μB at most, and with six it is zero, so a larger spin here doesn't mean a larger real moment.", "With spin–orbit coupling a gap in r²SCAN+U is usually too narrow, so it needn't be nearer the real one than the gap without."], "caution": "Some of these results are doubtful; see the notes after them.", "values": {"magnetic_order": "antiferromagnetic", "kind_of_order_is_decided_in_this_method": true, "net_moment_μB_per_formula_unit": 0.0, "site_moments_μB": {"Pu": [4.7, -4.7]}, "with_spin_orbit": {"sizes_of_spin_moments_μB": {"Pu": 4.53}}, "without_it_on_the_same_k_points": {"sizes_of_spin_moments_μB": {"Pu": 4.7}}, "list_of_orders": [{"order": "spins opposed in all of the Pu–Pu pairs at 4.15 Å, all at 4.45 Å, all at 6.39 Å and none at 6.57 Å", "energy_meV_per_magnetic_atom": -0.9}, {"order": "spins opposed in all of the Pu–Pu pairs at 4.15 Å, all at 4.45 Å, none at 6.39 Å and all at 6.57 Å", "energy_meV_per_magnetic_atom": -0.9}, {"order": "spins opposed in all of the Pu–Pu pairs at 4.15 Å, all at 4.45 Å, all at 6.39 Å and all at 6.57 Å", "energy_meV_per_magnetic_atom": -0.8}, {"order": "the ground state's order (spins opposed in all of the Pu–Pu pairs at 4.15 Å, all at 4.45 Å, none at 6.39 Å and none at 6.57 Å)", "energy_meV_per_magnetic_atom": -0.8}, {"order": "parallel spins", "energy_meV_per_magnetic_atom": 0}]}, "structure": {"cell": {"a": 6.392, "b": 8.6, "c": 6.57, "beta": 94.36}, "sites": [["K", "1a", 0, 0, 0], ["Li", "1b", 0, 0.5, 0], ["Pu", "2l", 0.5, 0.2589, 0.5], ["Cl", "2m", 0.2864, 0, 0.6393], ["Cl", "2n", 0.2775, 0.5, 0.6605], ["Cl", "4o", 0.2314, 0.284, 0.1686]], "relaxed_in": "r²SCAN+U (U = 1 eV on Pu)", "starting_structure": "a calculated one from the Alexandria database"}, "ground_state": {"method": "r²SCAN+U", "program": "dft", "energy_above_hull_meV_per_atom": 68}, "notes_on_the_results": {"notes": ["By their coarse meshes of k-points, the list's energies can be several meV off.", "The lowest orders that were compared lie within 1 meV per magnetic atom of each other, so in this method the crystal would order only below about 10 K, if at all, unless other pairs of spins couple more strongly.", "Spins are opposed in all of the Pu–Pu pairs at 4.15 Å and in all at 4.45 Å. The spins form alternating (010) layers, 4.2 to 4.5 Å apart.", "This is the lowest state found from 16 collinear starts. The list's distances and energies, per Pu, are from rougher runs with fewer k-points, on the structure relaxed from parallel spins. With the full k-points, and relaxed only where that promised a gain, this state lies 0.7 meV per Pu below parallel spins. Relaxing this order promised next to no gain, so its structure is the one to which the parallel start relaxed. The order that is lowest in the list has no final run to set against this one, so the pattern of the opposed spins is in doubt. The list leaves out further states, from −0.6 up.", "The electrons with a U may settle in several states, and this is the lowest that a search found in this cell."]}}